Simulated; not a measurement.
{"formula": "ZrO2", "space_group": "P2_1/c", "property": "relaxed structure and ground state", "method": {"name": "B3LYP", "program": "dft", "in_general": "The crystal is relaxed with density functional theory in a plane-wave PAW code, using B3LYP, a hybrid functional that was fitted to molecules, with a fifth of exact exchange, with spin. DFT starts from a learned potential's guess (PET-MAD or PET-OMat) where that lies near the starting structure, and from the starting structure too where the guess goes far. A few collinear magnetic orders are tried wherever a moment survives, and the relaxation keeps the starting symmetry unless such an order lowers it. All this is at 0 K, for perfectly ordered crystals, without zero-point energy, spin–orbit coupling, a Hubbard U or long-range dispersion forces. Here r²SCAN relaxes each crystal first and searches its magnetic orders. B3LYP then relaxes it again on a coarser k-mesh, and its energy is corrected to the usual mesh by the change that r²SCAN shows between the two. In HSE06, where we tested it, that leaves an error of about 2 meV per atom in an insulator, and up to 20 in a metal. Where both functionals give a crystal no moments and a gap of over 0.15 eV, and r²SCAN shows that the coarser mesh displaces its structure, that is corrected in the same way."}, "structure": {"cell": {"a": 5.202, "b": 5.225, "c": 5.391, "beta": 99.53}, "sites": [["Zr", "4e", 0.2258, 0.0417, 0.2903], ["O", "4e", 0.0471, 0.744, 0.5261], ["O", "4e", 0.4369, 0.1792, 0.6447]], "relaxed_in": "B3LYP", "starting_structure": "a measured one from the Crystallography Open Database", "before_relaxation": {"space_group": "P2_1/c", "cell": {"a": 5.148, "b": 5.21, "c": 5.316, "beta": 99.21}, "sites": [["Zr", "4e", 0.2247, 0.0399, 0.2909], ["O", "4e", 0.051, 0.7401, 0.522], ["O", "4e", 0.432, 0.171, 0.658]]}}, "values": {"volume_Å3_per_atom": 12.04, "density_g_per_cm3": 5.66, "formation_energy_eV_per_atom": -3.77, "band_gap_eV": 5.61, "least_direct_gap_eV": 5.65, "magnetic_order": "none"}, "measured": ["Measured at 298 K: a = 5.148 Å, b = 5.210 Å, c = 5.316 Å and β = 99.21° (Suzuki-Muresan et al., Journal of Applied Crystallography, 2010; COD 2300296). The relaxed volume is 2.7% larger. In the measured cell, the relaxed fractional coordinates put every atom within 0.09 Å of its measured place."], "notes_on_the_results": {"notes": ["Relaxed ZrO₂: space group P2_1/c, 12 atoms in the primitive cell, 12.04 Å³ per atom, 5.66 g/cm³", "Neighbours: Zr has 7 O at 2.06 to 2.30 Å. O1 has 4 Zr at 2.16 to 2.30 Å. O2 has 3 Zr (1 at 2.06, 1 at 2.08 and 1 at 2.16 Å). The shortest Zr–Zr distance is 3.36 Å.", "Formation energy: −3.770 eV per atom, from hcp Zr (space group P6_3/mmc) and O₂ molecules.", "Magnetism: no moments.", "r²SCAN had relaxed the crystal to 11.81 Å³ per atom.", "Band gap (B3LYP): 5.61 eV, indirect, from Γ to a point near k = (0.44, 0, 0.14). The least direct gap is 5.65 eV, at a point near k = (0.44, 0, 0.14). On this structure r²SCAN's gap is 4.21 eV, and its least direct gap is 4.25 eV. Here k is in the reciprocal axes of the conventional cell."]}, "run_times": {"this_calculation": ["r²SCAN single point, 4 runs (12 atoms): from 3 s (3×3×3 k-mesh) to 28 s (72 k-points, spin-polarised) on 4 vCPUs (Intel Xeon), summing to 53 s.", "r²SCAN relaxation (12 atoms, 72 k-points, 6 steps): 70 s on 4 vCPUs (Intel Xeon).", "B3LYP relaxation (12 atoms, 3×3×3 k-mesh, 8 steps): 2.8 min on 16 vCPUs (Intel Xeon).", "r²SCAN single point with band energies (12 atoms, 72 k-points, bands at 134 k-points): 4 s on 16 vCPUs (AMD EPYC).", "r²SCAN single point with band energies, 2 runs (12 atoms, 72 k-points): 8 s (bands at 20 k-points) and 9 s (bands at 33 k-points) on 4 vCPUs (Intel Xeon).", "B3LYP single point with band energies (12 atoms, 40 k-points, bands at 3 k-points): 28 s on 16 vCPUs (AMD EPYC).", "Together these used 63 vCPU-minutes."]}}